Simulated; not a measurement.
{"series": "The ions of Y(SiH3)₃₋ₙClₙ, in the gas", "what_changes": "the number of SiH3 ligands that Cl replaces, n", "about": "These values are gathered from the members' own records, and the series may have further members that aren't given here. A pair of members is compared in the methods that have both. The methods disagree on it if two put it in opposite orders, each by more than any stated margin, and it's otherwise too close to tell if one is within that margin. Signs are counted likewise. A percentage is null where the mean size is within the margin. Agreement between methods doesn't show that they're right.", "quantities": [{"quantity": "the vertical ionisation energy, in eV", "methods_and_checks": ["Single points in PySCF, in a triple-zeta basis with diffuse functions (quadruple zeta for CCSD(T)), on ωB97X-D3(BJ) structures, with a shared spin–orbit shift and, unless the value is vertical, zero-point energy. A member may never have been made. The check that follows covers only the members that are marked as within it. On 24 measured vertical ionisation energies of transition metals' compounds (d⁰ and d¹⁰ halides and oxides, metallocenes and two carbonyls), ωB97M-V is off by a mean of 0.22 eV (2.3%), which passes the limit of 5% that was set beforehand, as do its trends."], "members": [{"member": "Y(SiH3)3", "ωB97M-V": 8.53, "PBE0-D3(BJ)": 8.18, "r²SCAN-D4": 8.0, "B2GP-PLYP-D3(BJ)": 8.35, "CCSD(T)": 8.58}, {"member": "Y(SiH3)Cl2", "ωB97M-V": 9.04, "PBE0-D3(BJ)": 8.84, "r²SCAN-D4": 8.7, "B2GP-PLYP-D3(BJ)": 8.88, "CCSD(T)": 8.99}, {"member": "YCl3", "ωB97M-V": 11.57, "PBE0-D3(BJ)": 10.98, "r²SCAN-D4": 10.68, "B2GP-PLYP-D3(BJ)": 11.35, "CCSD(T)": 11.66}], "agreement": {"margin": 0.05, "all methods": {"on_each_member's_sign": {"agree": 3, "disagree": 0}, "on_each_pair's_order": {"agree": 3, "disagree": 0}}, "PBE0-D3(BJ) against ωB97M-V": {"on_each_member's_sign": {"agree": 3, "disagree": 0}, "on_each_pair's_order": {"agree": 3, "disagree": 0}, "mean_difference": -0.38, "mean_absolute_difference_as_percent_of_the_mean_size": 3.9, "mean_absolute_difference_in_changes_between_members_as_percent_of_their_mean_size": 12.8}, "r²SCAN-D4 against ωB97M-V": {"on_each_member's_sign": {"agree": 3, "disagree": 0}, "on_each_pair's_order": {"agree": 3, "disagree": 0}, "mean_difference": -0.587, "mean_absolute_difference_as_percent_of_the_mean_size": 6.0, "mean_absolute_difference_in_changes_between_members_as_percent_of_their_mean_size": 18.1}, "B2GP-PLYP-D3(BJ) against ωB97M-V": {"on_each_member's_sign": {"agree": 3, "disagree": 0}, "on_each_pair's_order": {"agree": 3, "disagree": 0}, "mean_difference": -0.187, "mean_absolute_difference_as_percent_of_the_mean_size": 1.9, "mean_absolute_difference_in_changes_between_members_as_percent_of_their_mean_size": 2.0}, "CCSD(T) against ωB97M-V": {"on_each_member's_sign": {"agree": 3, "disagree": 0}, "on_each_pair's_order": {"agree": 3, "disagree": 0}, "mean_difference": 0.03, "mean_absolute_difference_as_percent_of_the_mean_size": 0.7, "mean_absolute_difference_in_changes_between_members_as_percent_of_their_mean_size": 4.6}}}, {"quantity": "the adiabatic ionisation energy, in eV", "methods_and_checks": ["Single points in PySCF, in a triple-zeta basis with diffuse functions (quadruple zeta for CCSD(T)), on ωB97X-D3(BJ) structures, with a shared spin–orbit shift and, unless the value is vertical, zero-point energy. A member may never have been made. Each ion has the lowest form that any start reached. Other isomers weren't searched for, and may lie lower. The check that follows covers only the members that are marked as within it. On 23 measured adiabatic ionisation energies of transition metals' compounds (small oxides, carbonyls, Cp compounds and three monofluorides), ωB97M-V is off by a mean of 0.22 eV (2.9%), which passes the limit of 5% that was set beforehand, as do its trends."], "members": [{"member": "Y(SiH3)3", "note": "Y(SiH3)3⁺ has 2 new Y–H contacts at a bonding distance (2.11, 2.13 Å) and 1 new Si–Si contact at a bonding distance (2.31 Å). So this value isn't comparable with an intact ion's.", "ωB97M-V": 6.46, "PBE0-D3(BJ)": 6.29, "r²SCAN-D4": 6.24, "B2GP-PLYP-D3(BJ)": 6.43, "CCSD(T)": 6.62}, {"member": "Y(SiH3)Cl2", "ωB97M-V": 8.28, "PBE0-D3(BJ)": 8.03, "r²SCAN-D4": 7.93, "B2GP-PLYP-D3(BJ)": 8.05, "CCSD(T)": 8.22}, {"member": "YCl3", "ωB97M-V": 10.6, "PBE0-D3(BJ)": 10.4, "r²SCAN-D4": 10.32, "B2GP-PLYP-D3(BJ)": 10.6, "CCSD(T)": 10.72}], "agreement": {"margin": 0.05, "all methods": {"on_each_member's_sign": {"agree": 3, "disagree": 0}, "on_each_pair's_order": {"agree": 3, "disagree": 0}}, "PBE0-D3(BJ) against ωB97M-V": {"on_each_member's_sign": {"agree": 3, "disagree": 0}, "on_each_pair's_order": {"agree": 3, "disagree": 0}, "mean_difference": -0.207, "mean_absolute_difference_as_percent_of_the_mean_size": 2.4, "mean_absolute_difference_in_changes_between_members_as_percent_of_their_mean_size": 1.9}, "r²SCAN-D4 against ωB97M-V": {"on_each_member's_sign": {"agree": 3, "disagree": 0}, "on_each_pair's_order": {"agree": 3, "disagree": 0}, "mean_difference": -0.283, "mean_absolute_difference_as_percent_of_the_mean_size": 3.4, "mean_absolute_difference_in_changes_between_members_as_percent_of_their_mean_size": 3.1}, "B2GP-PLYP-D3(BJ) against ωB97M-V": {"on_each_member's_sign": {"agree": 3, "disagree": 0}, "on_each_pair's_order": {"agree": 3, "disagree": 0}, "mean_difference": -0.0867, "mean_absolute_difference_as_percent_of_the_mean_size": 1.0, "mean_absolute_difference_in_changes_between_members_as_percent_of_their_mean_size": 5.6}, "CCSD(T) against ωB97M-V": {"on_each_member's_sign": {"agree": 3, "disagree": 0}, "on_each_pair's_order": {"agree": 3, "disagree": 0}, "mean_difference": 0.0733, "mean_absolute_difference_as_percent_of_the_mean_size": 1.3, "mean_absolute_difference_in_changes_between_members_as_percent_of_their_mean_size": 5.3}}}, {"quantity": "the adiabatic electron affinity, in eV", "methods_and_checks": ["Single points in PySCF, in a triple-zeta basis with diffuse functions (quadruple zeta for CCSD(T)), on ωB97X-D3(BJ) structures, with a shared spin–orbit shift and, unless the value is vertical, zero-point energy. A member may never have been made. Each ion has the lowest form that any start reached. Other isomers weren't searched for, and may lie lower. The check that follows covers only the members that are marked as within it. On 36 measured adiabatic electron affinities of transition metals' compounds (mostly oxides and carbonyls, with only two halides), ωB97M-V is off by a mean of 0.20 eV (9.8%), which passes the limit of 12% that was set beforehand, as do its trends."], "members": [{"member": "Y(SiH3)3", "ωB97M-V": 1.73, "PBE0-D3(BJ)": 1.79, "r²SCAN-D4": 1.85, "B2GP-PLYP-D3(BJ)": 1.73, "CCSD(T)": 1.81}, {"member": "Y(SiH3)Cl2", "ωB97M-V": 1.51, "PBE0-D3(BJ)": 1.61, "r²SCAN-D4": 1.66, "B2GP-PLYP-D3(BJ)": 1.56, "CCSD(T)": 1.61}, {"member": "YCl3", "ωB97M-V": 1.45, "PBE0-D3(BJ)": 1.54, "r²SCAN-D4": 1.59, "B2GP-PLYP-D3(BJ)": 1.52, "CCSD(T)": 1.55}], "agreement": {"margin": 0.05, "all methods": {"on_each_member's_sign": {"agree": 3, "disagree": 0}, "on_each_pair's_order": {"agree": 2, "disagree": 0, "too_close_to_tell": 1}}, "PBE0-D3(BJ) against ωB97M-V": {"on_each_member's_sign": {"agree": 3, "disagree": 0}, "on_each_pair's_order": {"agree": 3, "disagree": 0}, "mean_difference": 0.0833, "mean_absolute_difference_as_percent_of_the_mean_size": 5.3, "mean_absolute_difference_in_changes_between_members_as_percent_of_their_mean_size": 14.3}, "r²SCAN-D4 against ωB97M-V": {"on_each_member's_sign": {"agree": 3, "disagree": 0}, "on_each_pair's_order": {"agree": 3, "disagree": 0}, "mean_difference": 0.137, "mean_absolute_difference_as_percent_of_the_mean_size": 8.7, "mean_absolute_difference_in_changes_between_members_as_percent_of_their_mean_size": 10.7}, "B2GP-PLYP-D3(BJ) against ωB97M-V": {"on_each_member's_sign": {"agree": 3, "disagree": 0}, "on_each_pair's_order": {"agree": 2, "disagree": 0, "too_close_to_tell": 1}, "mean_difference": 0.04, "mean_absolute_difference_as_percent_of_the_mean_size": 2.6, "mean_absolute_difference_in_changes_between_members_as_percent_of_their_mean_size": 25.0}, "CCSD(T) against ωB97M-V": {"on_each_member's_sign": {"agree": 3, "disagree": 0}, "on_each_pair's_order": {"agree": 3, "disagree": 0}, "mean_difference": 0.0933, "mean_absolute_difference_as_percent_of_the_mean_size": 6.0, "mean_absolute_difference_in_changes_between_members_as_percent_of_their_mean_size": 7.1}}}, {"quantity": "the peak of the total cross section for ionisation by electrons, in Å²", "methods_and_checks": ["The binary-encounter-Bethe (BEB) model, on PySCF's Hartree–Fock orbitals with its threshold moved to DFT's ionisation energy, or on G₀W₀'s levels from ωB97X-D3(BJ). Both have core potentials beyond Ne. On 1 measured peak cross section of a transition metal's compound, BEB on Hartree–Fock's levels is off by 0.30 Å² (2.0%), but that is too few to judge."], "members": [{"member": "Y(SiH3)3", "BEB on Hartree–Fock's levels": 19.5, "BEB on G₀W₀'s levels": 20.9}, {"member": "Y(SiH3)Cl2", "BEB on Hartree–Fock's levels": 15.0, "BEB on G₀W₀'s levels": 16.6}, {"member": "YCl3", "BEB on Hartree–Fock's levels": 13.1, "BEB on G₀W₀'s levels": 14.6}], "agreement": {"BEB on G₀W₀'s levels against BEB on Hartree–Fock's levels": {"on_each_member's_sign": {"agree": 3, "disagree": 0}, "on_each_pair's_order": {"agree": 3, "disagree": 0}, "mean_difference": 1.5, "mean_absolute_difference_as_percent_of_the_mean_size": 9.5, "mean_absolute_difference_in_changes_between_members_as_percent_of_their_mean_size": 3.1}}}, {"quantity": "the mean static electronic polarisability, in Å³", "methods_and_checks": ["ωB97M-V without its VV10 term, in PySCF, with all electrons in x2c-TZVPPall and diffuse functions. The polarisability is the electronic part alone, from the dipole in small static fields. The check that follows covers only the members that are marked as within it. On 16 measured polarisabilities (of hydrides, halides, three metallocenes and OsO4), ωB97M-V is off by a mean of 0.31 Å³ (3.6%), which passes the limit of 6% that was set beforehand, as do its trends."], "members": [{"member": "Y(SiH3)3", "ωB97M-V": 23.1}, {"member": "Y(SiH3)Cl2", "ωB97M-V": 15.6}, {"member": "YCl3", "ωB97M-V": 11.7}]}]}